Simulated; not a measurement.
{"formula": "CuMnIrS4", "space_group": "Imma", "property": "relaxed structure and formation energy", "method": {"name": "r²SCAN", "program": "dft", "known_error": "On magnetic metals in our tests, it missed measured formation enthalpies by 0.08 eV per atom and volumes by 2% on average. Its competing phases and elements may have used any of our builds. Put on one zero, their energies agreed within 0.13 meV per atom in nine of ten, but about one magnetic run in fifty ended in another state."}, "notes": ["A learned potential took the relaxation's first steps, and DFT finished it. No distortion of lower symmetry was looked for, except any that an order of spins or orbitals brings, so the crystal may be unstable against one.", "The values with spin–orbit coupling rest on a further run, with no atom moved and the spins started along c. All the others leave it out.", "The hull is built from a list of measured and predicted phases of these elements, in the same method. Most of those were relaxed by a learned potential and then loosely by DFT, which in a few left the potential's cell as it was.", "In our tests the cohesive energies of 22 transition metals missed by 0.4 eV per atom on average, and a compound carries its elements' errors in proportion.", "The states at the Fermi level are averaged over about 0.1 eV.", "A label such as S1 counts that element's sites, in the structure's order.", "Our list of phases has no other structure of this formula, so none was compared.", "Without a U, r²SCAN can turn an insulating sulfide or selenide with moments into a metal, as r²SCAN did GaV₄S₈ in our tests, though most such metals had no gap in HSE06 either.", "r²SCAN can give a metal moments that are too large, or that the real one lacks, and can choose the wrong order."], "structure": {"cell": {"a": 6.867, "b": 7.08, "c": 9.767}, "sites": [["Cu", "4e", 0, 0.25, 0.628], ["Mn", "4c", 0.25, 0.25, 0.25], ["Ir", "4a", 0, 0, 0], ["S", "8h", 0, 0.0171, 0.243], ["S", "8i", 0.2298, 0.25, 0.0068]], "relaxed_in": "r²SCAN", "before_relaxation": {"source": "a calculated one from the Alexandria database", "space_group": "Imma", "cell": {"a": 6.832, "b": 7.134, "c": 9.803}, "sites": [["Cu", "4e", 0, 0.25, 0.6295], ["Mn", "4c", 0.25, 0.25, 0.25], ["Ir", "4a", 0, 0, 0], ["S", "8h", 0, 0.0194, 0.2431], ["S", "8i", 0.2305, 0.25, 0.0091]]}}, "values": {"formation_energy_eV_per_atom": -0.658, "energy_above_hull_meV_per_atom": 0, "cohesive_energy_eV_per_atom": 4.38, "band_gap_eV": 0.0, "states_at_fermi_level_per_eV_per_atom": 0.2, "unenhanced_sommerfeld_coefficient_mJ_per_K2_per_mol_of_atoms": 0.47, "density_g_per_cm3": 6.14, "volume_Å3_per_atom": 16.96, "magnetic_order": "ferromagnetic", "kind_of_order_is_decided_in_this_method": true, "net_moment_μB_per_formula_unit": 3.03, "formation_energy_with_spin_orbit_eV_per_atom": -0.659, "band_gap_with_spin_orbit_eV": 0.0, "states_at_fermi_level_with_spin_orbit_per_eV_per_atom": 0.2, "dimensions_of_bonding": 3, "is_polar": false, "nearest_neighbours_Å": {"Cu–S": 2.27, "Ir–S": 2.37, "Mn–S": 2.38}, "neighbours": {"Cu": "4 S (2 at 2.27 and 2 at 2.28 Å) [CuS₄ tetrahedron]", "Mn": "6 S at 2.38 Å [MnS₆ octahedron, angles 86 to 94°]", "Ir": "6 S (4 at 2.37 and 2 at 2.38 Å) [IrS₆ octahedron, angles 83 to 97°]", "S1": "1 Cu at 2.27 Å, 1 Ir at 2.38 Å and 2 Mn at 2.38 Å", "S2": "1 Cu at 2.28 Å, 2 Ir at 2.37 Å and 1 Mn at 2.38 Å"}, "shortest_distances_of_other_pairs_Å": {"Mn–Mn": 3.43, "Mn–Ir": 3.47, "Ir–Ir": 3.54}, "lowest_mixture_of_other_formulas": [{"formula": "CuIrS3", "space_group": "Cmc2_1", "share_of_atoms": 0.714, "formation_energy_eV_per_atom": -0.469, "structure_is_from": "our own calculations"}, {"formula": "MnS", "space_group": "F-43m", "share_of_atoms": 0.286, "formation_energy_eV_per_atom": -1.12, "structure_is_from": "the Materials Project"}], "energy_above_that_mixture_meV_per_atom": -2}, "notes_on_the_results": {"notes": ["Through its 4 S, Cu shares corners with 6 Mn and 6 Ir. Through its 6 S, Mn shares edges with 2 Mn and 4 Ir, and corners with 6 Cu. Through its 6 S, Ir shares edges with 4 Mn and 2 Ir, and corners with 6 Cu.", "The formation energy is relative to fcc Cu, antiferromagnetic δ-Mn (lower in r²SCAN than its usual form), fcc Ir and orthorhombic S₈.", "The MnS in the mixture lies 45 meV per atom below its usual form, which is in space group Fm-3m (COD 9008675).", "The relaxed crystal is itself among the listed phases, one from Alexandria.", "It has no gap, as the valence and conduction bands overlap, by at least 0.27 eV.", "With spin–orbit coupling it has no gap, as the valence and conduction bands, of both spins together, overlap by at least 0.16 eV. Without it there is none, as they overlap by at least 0.21 eV. The two overlaps come from different k-points, so a change in them needn't all be the coupling's."]}, "run_times": {"relaxation_and_ground_state": ["The learned potential PET-OMat, first guess at the structure, which DFT may not use (14 atoms): 11 s on 4 vCPUs (AMD EPYC).", "r²SCAN single point (14 atoms, 48 k-points, spin-polarised): 15 s on 4 vCPUs (AMD EPYC).", "r²SCAN single point, 14 runs (spin-polarised): from 10 s (14 atoms, 192 k-points, light settings) to 97 s (28 atoms, 192 k-points) on 16 vCPUs (AMD EPYC), summing to 6.8 min.", "r²SCAN relaxation, 3 runs (spin-polarised): from 19 s (14 atoms, 192 k-points, 6 steps) to 66 s (28 atoms, 96 k-points, 5 steps) on 16 vCPUs (AMD EPYC), summing to 2.0 min.", "r²SCAN single point with band energies, 3 runs (14 atoms, 384 k-points, spin-polarised): from 20 s (bands at 4 k-points) to 38 s (bands at 176 k-points) on 16 vCPUs (AMD EPYC), summing to 81 s.", "r²SCAN single point with density of states (14 atoms, 75 k-points, 600-point k-mesh for the density of states, spin-polarised): 18 s on 16 vCPUs (AMD EPYC).", "r²SCAN+SOC single point with density of states (14 atoms, 75 k-points, 600-point k-mesh for the density of states): 46 s on 16 vCPUs (AMD EPYC).", "r²SCAN+SOC single point with band energies (14 atoms, 75 k-points, bands at 15 k-points): 23 s on 16 vCPUs (AMD EPYC).", "Together these used 3.1 vCPU-hours."]}}